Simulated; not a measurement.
{"material": "amorphous SiO₂/largely crystalline HfO₂ with an oxide layer of 75% Mo and 25% Pb", "family": "dipole layers between amorphous silica and largely crystalline hafnia", "design": {"dopant": "Mo", "codopant": "Pb", "share": 25}, "added_cations_1e14_per_cm2": {"Mo": 5.44, "Pb": 1.81}, "method": "Learned potentials made this structure. NEP89 quenched the two films, and PET-MAD relaxed them, and then, with every mass set to 25 u, melted the middle of the stack at 5000 K, held it at 3200 K for 4.5 ps, cooled it to 1400 K in 9 ps and then to 100 K, and relaxed it. r²SCAN at 500 eV (PAW, Γ point, dipole correction) then relaxed it for up to 12 steps, towards 0.12 eV/Å. Atoms tagged 0 stayed where the potentials put them, and those tagged 2 moved as one body. The undoped stacks' and crystalline oxides' values were calculated beforehand in the DFT code, with the same PAW files. A threshold shift is the vacuum step of a blank, which is the same stack with a layer of HfO₂, less this stack's.", "check_against_measurements": "This method missed its check: for six elements, differences between mean shifts were 0.32 V off, where 0.25 was allowed and predicting no change gives 0.44. That supports a large change's direction, and not its size. The other quantities are unchecked. No measured shift was compared for Mo. No measured shift was compared for Pb.", "limits": "There is no silicon channel, gate metal or fixed charge, and the layer was put at the interface by hand. The potentials have no explicit long-range electrostatics. PET-MAD's energies favour large dipoles more than r²SCAN's do, so it probably exaggerates differences between layers. The slab's free faces can set its gap. The melt's height is fixed by an assumed volume for each oxide, which the added thickness mostly repeats.", "note": "This is one small glass. Its step scatters from glass to glass by 0.6 to 1.2 V, depending on the layer, so only the mean of many is a prediction. A state's shares are as the DFT code divides it among the atoms, and another division would give other shares.", "zero_of_the_shifts": "The blank only adds HfO₂ to HfO₂, which should shift nothing, yet its vacuum step lies 0.26 ± 0.05 V from that of the stack with no layer, for an unknown cause. So the zero of these shifts is unsure by about that much, and those from the blank were mostly more negative than the measured ones.", "threshold_shift_of_all_cells_V": {"mean": -0.467, "standard_error": 0.072, "cells": 124, "mean_from_the_stack_with_no_layer": -0.209}, "r2SCAN": {"vacuum_step_hafnia_less_silica_eV": -0.225, "slab_gap_eV": 2.215, "highest_filled_state_shares": {"O": 0.94, "Si": 0.0, "Hf": 0.04, "Mo": 0.0, "Pb": 0.01}, "lowest_empty_state_shares": {"O": 0.39, "Si": 0.0, "Hf": 0.04, "Mo": 0.56, "Pb": 0.01}, "threshold_shift_V": -1.565, "largest_force_left_eV_per_angstrom": 1.133, "dopants": {"Mo": {"effective_coordination_number": 4.46, "oxygen_bond_angstrom": 1.822, "share_of_its_oxygens_on_Si": 0.0, "share_of_its_oxygens_on_Hf": 0.64}, "Pb": {"effective_coordination_number": 3.55, "oxygen_bond_angstrom": 2.373, "share_of_its_oxygens_on_Si": 0.0, "share_of_its_oxygens_on_Hf": 0.62}}, "Si_O_Si_bridges": 48, "oxygens_on_one_Si": 0, "O_O_bonds": 0}, "structure_from_the_learned_potentials": {"cell_angstrom": [10.5, 10.5, 31.0], "elements": "O O Si O Si O Si O O O O Si O Si O O Si O O O O O O Si O O O O Si O O O Si Si Si O O Si O O Si O Si O O Si Si O O Si O Si Si O Si Si O O O O O O O O O O O Si O O Si Si Hf O O Hf O Hf Hf O O O O O O Hf O Hf O O O O O Hf Hf O Hf Hf O O Hf Hf O O Hf Hf Hf O O Hf O Hf O O O O O O Hf Hf O O O Hf O Hf O O O O O O O O O O O O Hf O O O Hf Hf Mo O Mo O O O O O O O O O O Pb Mo O O Mo Mo Mo O O Pb O O O O O", "tags": "1110001100010010101011111100111101111010010011000101000010111001101101012222221122122222112122221221112112112121112222121212112111211111211211211111111111111111111111111111", "positions_angstrom": [[7.066, 2.67, 10.597], [3.489, 5.558, 10.147], [0.592, 6.22, 11.092], [10.055, 2.446, 9.19], [4.059, 4.326, 6.24], [10.076, 6.903, 8.032], [3.417, 6.15, 11.656], [7.979, 1.345, 12.63], [9.13, 8.247, 6.154], [6.52, 6.773, 7.995], [8.006, 0.011, 6.086], [4.384, 8.82, 10.833], [5.602, 4.932, 6.174], [1.937, 6.441, 5.932], [1.16, 7.296, 9.991], [5.473, 0.71, 6.823], [6.348, 5.4, 12.121], [7.048, 4.171, 8.227], [7.264, 6.722, 12.431], [9.766, 10.467, 7.938], [8.908, 0.351, 10.36], [5.616, 8.057, 10.158], [1.563, 0.522, 10.248], [3.044, 0.546, 9.543], [4.846, 3.444, 9.552], [9.854, 6.955, 11.853], [3.003, 5.303, 5.394], [2.064, 6.485, 7.558], [8.901, 0.174, 11.944], [6.897, 4.008, 12.819], [2.074, 3.41, 9.544], [4.743, 5.58, 12.448], [3.913, 1.186, 6.667], [8.375, 7.63, 11.634], [6.399, 3.835, 9.67], [4.792, 9.904, 11.984], [1.85, 5.848, 12.087], [9.46, 9.825, 6.448], [6.529, 5.21, 10.521], [7.665, 1.368, 8.28], [1.809, 9.397, 6.19], [8.093, 7.763, 10.029], [6.841, 5.403, 7.172], [6.835, 9.361, 8.199], [8.423, 9.149, 12.298], [0.565, 3.33, 10.137], [6.793, 7.977, 9.054], [0.389, 10.054, 5.665], [3.007, 0.001, 5.957], [4.227, 0.918, 12.102], [3.948, 2.685, 5.948], [3.458, 4.213, 9.269], [1.074, 7.456, 8.393], [0.328, 6.162, 5.627], [9.141, 1.09, 8.955], [9.542, 6.713, 6.505], [3.971, 1.372, 10.569], [3.537, 4.511, 7.721], [3.597, 9.522, 9.591], [5.368, 1.927, 12.639], [0.04, 4.845, 10.397], [3.166, 1.264, 8.112], [1.465, 8.93, 7.753], [3.156, 6.635, 14.594], [3.491, 7.755, 11.624], [2.218, 7.992, 5.428], [0.002, 0.239, 12.404], [6.849, 2.478, 12.212], [8.254, 5.712, 6.392], [0.706, 2.594, 11.591], [6.946, 0.243, 7.329], [1.255, 1.08, 11.756], [9.832, 8.919, 25.168], [2.828, 2.421, 23.599], [8.077, 4.825, 25.595], [8.081, 1.011, 24.08], [9.826, 2.424, 23.597], [4.579, 1.011, 24.083], [4.652, 0.031, 20.19], [10.418, 2.486, 19.94], [2.829, 7.669, 23.583], [1.08, 10.063, 25.6], [8.473, 1.548, 21.768], [8.083, 10.068, 25.601], [9.83, 5.142, 23.78], [6.331, 8.92, 25.172], [6.329, 10.396, 23.791], [1.082, 6.257, 24.063], [0.768, 0.187, 18.887], [1.824, 7.489, 17.466], [4.577, 10.067, 25.606], [1.241, 8.266, 20.141], [9.835, 7.67, 23.58], [2.831, 3.675, 25.181], [6.33, 3.678, 25.176], [8.078, 2.382, 25.552], [2.73, 2.662, 21.489], [9.828, 3.676, 25.179], [9.832, 10.396, 23.784], [4.714, 8.565, 16.111], [2.856, 7.226, 21.36], [9.95, 0.622, 20.72], [4.582, 2.38, 25.556], [4.658, 1.092, 21.96], [7.862, 5.432, 19.557], [1.08, 1.01, 24.079], [9.805, 7.317, 21.255], [2.45, 3.729, 19.68], [1.08, 7.621, 25.539], [7.624, 9.1, 19.217], [1.08, 4.819, 25.596], [4.386, 0.063, 16.752], [5.829, 10.112, 18.388], [4.582, 6.394, 21.986], [6.33, 5.143, 23.775], [8.083, 7.627, 25.534], [6.325, 2.422, 23.596], [2.832, 5.14, 23.782], [9.826, 3.518, 21.553], [8.081, 6.26, 24.061], [10.226, 8.765, 17.542], [4.582, 4.824, 25.597], [7.567, 4.073, 21.079], [2.83, 8.918, 25.171], [1.05, 6.611, 22.004], [6.06, 7.67, 21.498], [1.076, 2.376, 25.553], [1.165, 3.797, 22.027], [7.569, 8.237, 17.19], [6.053, 1.693, 19.867], [6.332, 7.673, 23.582], [8.066, 1.428, 16.53], [9.352, 3.357, 14.781], [4.092, 8.779, 21.045], [9.213, 9.239, 20.806], [8.955, 7.353, 19.284], [4.584, 7.626, 25.534], [3.059, 1.292, 19.881], [6.125, 2.774, 21.565], [2.83, 10.394, 23.787], [2.689, 1.138, 17.031], [6.509, 9.507, 20.829], [4.581, 6.259, 24.062], [1.729, 2.21, 18.497], [3.62, 4.892, 18.52], [6.514, 6.989, 19.686], [1.449, 8.967, 18.522], [4.398, 0.791, 14.976], [8.318, 0.492, 18.978], [3.164, 9.513, 18.431], [5.223, 4.46, 18.933], [2.633, 0.979, 12.675], [1.018, 1.0, 21.927], [2.206, 9.026, 15.538], [8.613, 5.579, 17.594], [0.177, 2.763, 17.203], [3.886, 6.108, 17.158], [2.93, 2.407, 15.143], [7.024, 1.733, 18.207], [5.546, 1.839, 17.229], [2.851, 3.669, 17.328], [3.236, 7.564, 16.007], [9.053, 7.288, 17.152], [9.636, 2.122, 15.903], [9.588, 7.095, 15.512], [4.444, 3.686, 21.608], [0.241, 9.088, 14.547], [7.628, 3.33, 18.487], [0.101, 0.85, 15.127], [3.07, 6.208, 19.695], [9.677, 5.32, 20.524], [7.956, 6.764, 21.907]]}, "structure_after_r2SCAN": {"cell_angstrom": [10.5, 10.5, 31.0], "elements": "O O Si O Si O Si O O O O Si O Si O O Si O O O O O O Si O O O O Si O O O Si Si Si O O Si O O Si O Si O O Si Si O O Si O Si Si O Si Si O O O O O O O O O O O Si O O Si Si Hf O O Hf O Hf Hf O O O O O O Hf O Hf O O O O O Hf Hf O Hf Hf O O Hf Hf O O Hf Hf Hf O O Hf O Hf O O O O O O Hf Hf O O O Hf O Hf O O O O O O O O O O O O Hf O O O Hf Hf Mo O Mo O O O O O O O O O O Pb Mo O O Mo Mo Mo O O Pb O O O O O", "tags": "1110001100010010101011111100111101111010010011000101000010111001101101012222221122122222112122221221112112112121112222121212112111211111211211211111111111111111111111111111", "positions_angstrom": [[7.055, 2.674, 10.596], [3.491, 5.555, 10.139], [0.588, 6.221, 11.09], [10.055, 2.446, 9.19], [4.059, 4.326, 6.24], [10.076, 6.903, 8.032], [3.411, 6.158, 11.639], [7.947, 1.325, 12.611], [9.13, 8.247, 6.154], [6.52, 6.773, 7.995], [8.006, 0.011, 6.086], [4.382, 8.834, 10.822], [5.602, 4.932, 6.174], [1.937, 6.441, 5.932], [1.162, 7.295, 9.987], [5.473, 0.71, 6.823], [6.338, 5.404, 12.125], [7.048, 4.171, 8.227], [7.256, 6.722, 12.425], [9.766, 10.467, 7.938], [8.928, 0.362, 10.368], [5.604, 8.06, 10.144], [1.557, 0.533, 10.27], [3.035, 0.565, 9.56], [4.841, 3.428, 9.538], [9.842, 6.939, 11.839], [3.003, 5.303, 5.394], [2.064, 6.485, 7.558], [8.914, 0.169, 11.962], [6.88, 4.007, 12.82], [2.072, 3.404, 9.528], [4.728, 5.598, 12.456], [3.913, 1.186, 6.667], [8.374, 7.634, 11.636], [6.389, 3.837, 9.67], [4.785, 9.914, 11.972], [1.852, 5.867, 12.087], [9.46, 9.825, 6.448], [6.495, 5.209, 10.524], [7.665, 1.368, 8.28], [1.809, 9.397, 6.19], [8.086, 7.755, 10.027], [6.841, 5.403, 7.172], [6.835, 9.361, 8.199], [8.426, 9.145, 12.282], [0.568, 3.328, 10.136], [6.793, 7.977, 9.054], [0.389, 10.054, 5.665], [3.007, 0.001, 5.957], [4.206, 0.921, 12.134], [3.948, 2.685, 5.948], [3.456, 4.204, 9.268], [1.074, 7.456, 8.393], [0.328, 6.162, 5.627], [9.141, 1.09, 8.955], [9.542, 6.713, 6.505], [3.955, 1.385, 10.594], [3.537, 4.511, 7.721], [3.593, 9.541, 9.587], [5.351, 1.943, 12.644], [0.054, 4.848, 10.382], [3.166, 1.264, 8.112], [1.465, 8.93, 7.753], [2.779, 6.907, 14.887], [3.487, 7.762, 11.608], [2.218, 7.992, 5.428], [-0.005, 0.269, 12.445], [6.841, 2.471, 12.211], [8.254, 5.712, 6.392], [0.726, 2.61, 11.59], [6.946, 0.243, 7.329], [1.246, 1.089, 11.787], [9.836, 9.0, 25.18], [2.833, 2.503, 23.611], [8.082, 4.907, 25.606], [8.085, 1.092, 24.091], [9.831, 2.505, 23.608], [4.584, 1.092, 24.094], [4.681, 0.12, 20.197], [10.499, 2.553, 19.921], [2.833, 7.75, 23.595], [1.084, 10.144, 25.612], [8.565, 1.634, 21.721], [8.088, 10.149, 25.612], [9.835, 5.223, 23.792], [6.335, 9.001, 25.184], [6.333, 10.477, 23.802], [1.086, 6.338, 24.074], [0.882, 0.23, 18.856], [2.066, 7.186, 17.696], [4.581, 10.148, 25.617], [1.464, 8.331, 19.997], [9.84, 7.751, 23.592], [2.835, 3.756, 25.193], [6.334, 3.759, 25.188], [8.082, 2.463, 25.564], [2.69, 2.713, 21.548], [9.833, 3.757, 25.19], [9.836, 10.477, 23.796], [4.756, 8.457, 16.266], [2.882, 7.408, 21.398], [9.992, 0.694, 20.697], [4.586, 2.461, 25.568], [4.653, 1.189, 21.971], [7.889, 5.467, 19.509], [1.085, 1.092, 24.09], [9.823, 7.367, 21.214], [2.446, 3.872, 19.76], [1.084, 7.702, 25.55], [7.695, 9.201, 19.185], [1.085, 4.901, 25.608], [4.366, -0.048, 16.759], [5.938, 10.267, 18.324], [4.587, 6.5, 22.01], [6.334, 5.224, 23.786], [8.087, 7.708, 25.546], [6.33, 2.503, 23.608], [2.836, 5.221, 23.794], [9.817, 3.571, 21.546], [8.085, 6.341, 24.072], [10.447, 8.614, 17.659], [4.586, 4.905, 25.608], [7.565, 4.155, 21.094], [2.834, 8.999, 25.182], [1.072, 6.729, 21.986], [6.091, 7.724, 21.493], [1.08, 2.458, 25.565], [1.144, 3.876, 22.06], [7.713, 8.423, 17.141], [6.084, 1.756, 19.894], [6.336, 7.754, 23.594], [7.991, 1.501, 16.502], [9.654, 2.771, 14.526], [4.161, 8.919, 21.18], [9.312, 9.297, 20.746], [8.945, 7.395, 19.249], [4.588, 7.707, 25.546], [3.086, 1.446, 19.89], [6.073, 2.892, 21.572], [2.834, 10.475, 23.799], [2.853, 1.311, 17.07], [6.55, 9.551, 20.769], [4.585, 6.34, 24.073], [1.79, 2.323, 18.483], [3.698, 4.903, 18.729], [6.522, 6.965, 19.702], [1.64, 9.142, 18.387], [4.462, 0.632, 14.973], [8.391, 0.569, 18.941], [3.393, 9.636, 18.689], [5.245, 4.321, 19.165], [2.624, 0.978, 12.7], [1.052, 1.067, 21.928], [2.374, 9.216, 16.469], [8.583, 5.699, 17.484], [0.237, 2.526, 17.089], [4.296, 5.881, 17.128], [3.559, 2.645, 15.39], [6.989, 1.79, 18.179], [5.527, 1.966, 17.18], [2.817, 3.831, 17.417], [3.394, 7.306, 16.428], [9.128, 7.376, 17.108], [9.69, 1.752, 15.876], [9.781, 7.361, 15.475], [4.394, 3.773, 21.686], [0.971, 8.795, 14.567], [7.625, 3.383, 18.499], [-0.176, 0.151, 15.424], [3.359, 6.341, 19.73], [9.689, 5.367, 20.482], [7.996, 6.86, 21.919]]}, "run_times": ["melt and quench of 2 cells with the learned potential PET-MAD, 64 runs (172 atoms): 2,298 to 9,386 s each on 4 vCPUs (AMD EPYC, Intel Xeon).", "r²SCAN relaxation, 128 runs (172 atoms): 112 to 1,208 s each on 16 vCPUs (AMD EPYC, Intel Xeon).", "HSE06 single point, 4 runs (172 atoms): 526 to 946 s each on 16 vCPUs (AMD EPYC, Intel Xeon)."]}